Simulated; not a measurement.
{"formula": "TiAs2", "space_group": "Pnnm", "property": "Bader charges", "method": {"name": "r²SCAN, with Bader's analysis of the density", "program": "our DFT code", "known_error": "In our tests on over 100 crystals, our DFT code's and VASP's mean charges of an element differed by 0.01 e in the median, and by about 0.3 e at most, in perchlorates, where our DFT code's match a calculation with all the electrons."}, "notes": ["Sites are numbered by element in the order of the structure's list, and are given only where an element's atoms differ by 0.05 e or more.", "A Bader charge is not an oxidation state: in a salt it's usually smaller, and in an alloy it also counts how the atoms share the space.", "Our own script averages the atoms' charges, and gives any maximum of the density on a bond between two like atoms of a non-metal or metalloid to those atoms.", "Electrons between the atoms, as in an electride, count as an atom's unless the density has a maximum there."], "structure": {"cell": {"a": 8.936, "b": 13.234, "c": 3.49}, "sites": [["Ti", "4g", 0.0173, 0.2474, 0], ["Ti", "4g", 0.1725, 0.9927, 0], ["As", "4g", 0.1136, 0.4419, 0], ["As", "4g", 0.276, 0.8026, 0], ["As", "4g", 0.332, 0.164, 0], ["As", "4g", 0.4886, 0.5997, 0]], "relaxed_in": "r²SCAN", "starting_structure": "a calculated one from the Materials Project"}, "values": {"mean_charges_e": {"Ti": 1.43, "As": -0.71}, "charges_of_unlike_sites_e": {"As1": -0.54, "As2": -0.55, "As3": -0.63, "As4": -1.13}, "mean_basin_volumes_Å3": {"Ti": 10.0, "As": 20.8}}, "ground_state": {"method": "r²SCAN", "program": "our DFT code", "energy_above_hull_meV_per_atom": 11, "magnetic_order": "none"}, "run_times": {"this_property": ["Our DFT code, r²SCAN single point with Bader charges (24 atoms, 240 k-points): 44 s on 16 vCPUs (AMD EPYC)."]}}